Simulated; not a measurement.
{"formula": "Sr6CaHf(BO3)6", "space_group": "R-3", "property": "point defect", "of": {"defect": "Ho on Ca's site"}, "method": {"name": "HSE06 supercell at one k-point, with the atoms held where r²SCAN left them after a search in PBEsol, and corrected for its size, with the 4f electrons of Ho held in the core, as many as Ho³⁺ has", "program": "VASP 6.6.1, with our DFT code for the band gap and the permittivities, and pydefect 0.10.1 for the correction", "known_error": "This sort of defect wasn't checked systematically, but donors' levels deeper than 0.1 eV were 0.3 eV from measured ones on average, and anion vacancies' 0.5 eV; any level at which the 4f shell of Ho gains or loses an electron is missing, and so is any charge that needs one."}, "notes": ["Charges from +1 to −1 were calculated, in a supercell of 128 atoms whose images lie 12.3 Å apart. There, at one mean-value k-point, away from Γ, VASP relaxed ten defect structures with PBEsol, and then, with r²SCAN, the best at each charge that the defect held. A relaxation stops, often at its first step in the second functional, once it is predicted to gain under 4 meV more in the first or 8 meV in the second, and that gain is counted. One that runs out of steps may have up to 50 meV left. The size correction (after Kumagai and Oba) uses a static permittivity of 11.5 to 11.7 by axis.", "The 4f electrons of Ho are held in the core, so any band edge, level or trapping that they would bring is left out.", "This Ho has its usual valence at a charge of +1, so at −1 the last electrons may be trapped on the host's atoms beside it. Only the nearest neighbours are listed, so longer bonds may be left out.", "The remaining notes are on the crystal's structure and ground state.", "The gap in r²SCAN is typically 20 to 30% too narrow, by our tests."], "caution": "Some of these results are doubtful; see the notes after them.", "values": {"host_band_gap_eV": 6.46, "stable_charges": null, "transition_levels": [{"charges": "+1/-1", "above_valence_band_eV": null, "below_conduction_band_eV": null}]}, "structure": {"cell": {"a": 12.291, "c": 9.325}, "sites": [["Sr", "18f", 0.0362, 0.4666, 0.3128], ["Ca", "3a", 0, 0, 0], ["Hf", "3b", 0, 0, 0.5], ["B", "18f", 0.0597, 0.1961, 0.2376], ["O", "18f", 0.0068, 0.2641, 0.1906], ["O", "18f", 0.0345, 0.8669, 0.1538], ["O", "18f", 0.0437, 0.1587, 0.3825]], "relaxed_in": "r²SCAN", "starting_structure": "a calculated one from the Materials Cloud three-dimensional crystals database, as copied in the data set Massive Atomic Diversity"}, "ground_state": {"method": "r²SCAN", "program": "our DFT code", "energy_above_hull_meV_per_atom": 0, "magnetic_order": "none"}, "notes_on_the_results": {"notes": ["VASP then ran HSE06 on three of the defect's structures and on the perfect cell, with the atoms held. Those are the states that were stable in r²SCAN or might become so, and the hybrid hasn't tested any other charge. The valence-band top is the perfect cell's highest level, moved by r²SCAN's step from its k-point to the true top, and the gap of 6.5 eV is HSE06's by our DFT code. These values leave out spin–orbit coupling, which narrows the ground state's gap by 0.03 eV.", "As the Fermi level rises through the gap, the defect's charge seems to go from +1 to −1. (+1/−1) isn't settled: at a charge of 0, the study in r²SCAN, with self-interaction taken out, traps its electron, and the hybrid binds it less than that study does, and by under 0.6 eV if at all, on a structure from that study. Whatever that state's energy, the charges +1 and −1 cross 5.77 eV above the valence-band top and 0.69 eV below the conduction-band bottom, so the donor level is at least that deep. The charge of −1 may not be stable at all, since the state at a charge of 0 may lie lower.", "Counting from the valence-band top, the study from r²SCAN's energies, in the same gap, has (+1/0) at 5.14 eV; (0/−1) unsettled at 6.35 eV. That study's energy at a charge of 0 isn't plain r²SCAN's, whose self-interaction tends to spread a carrier. The trapped electron's energy is taken from its orbital, as calculated in the same structure without that carrier.", "At a charge of +1, it has 6 O at 2.26 Å, where Ca had 6 O at 2.37 Å. At a charge of −1, it has 6 O at 2.18 to 2.38 Å, where Ca had 6 O at 2.37 Å.", "With self-interaction taken out, the study in r²SCAN traps an electron 1.33 eV from the conduction-band bottom, at a charge of 0. Methods can differ by half an eV or more on such a carrier, even on one structure.", "These further numbers aren't settled. A state at a charge of 0 isn't counted, since a carrier is bound less than in r²SCAN with its self-interaction taken out. If it is counted, then by HSE06's own states, at +1, 0 and −1, the metastable (+1/0) lies 0.52 eV below the conduction-band bottom.", "HSE06 often makes so wide a gap too narrow, by a few tenths of an eV or, in the widest, by over 2 eV, so levels may lie further from one edge or both than is given, and one just inside the true gap may be missed."]}, "run_times": {"this_property": ["Our DFT code, HSE06 single point with band energies (32 atoms, 3×3×3 k-mesh, bands at 1 k-point): 1.8 min on 16 vCPUs (AMD EPYC).", "Our DFT code, r²SCAN single point with band energies (32 atoms, 54 k-points, bands at 4 k-points): 8 s on 16 vCPUs (AMD EPYC).", "Our DFT code, r²SCAN DFPT Γ-point phonons, permittivity and Born charges with their ground state (32 atoms, 3×3×3 k-mesh, further k-points of its own for the field's response): 65 s on 16 vCPUs (AMD EPYC).", "pydefect, finite-size charge corrections, 17 runs: 2 to 4 s each on 4 vCPUs, summing to 42 s.", "Its runs, timed or not, include those on the perfect crystal, and the semilocal search for the defect's structures."]}}